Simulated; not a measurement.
{"formula": "Cu2ZnGeS4", "space_group": "Pmn2_1", "property": "point defect", "of": {"defect": "Al on Zn's site"}, "method": {"name": "DD-RSH-CAM supercell at one k-point, with the atoms held where r²SCAN left them after a search in PBEsol, and corrected for its size", "program": "VASP 6.6.1, with our DFT code for the band gap and the permittivities, and pydefect 0.10.1 for the correction", "known_error": "Seventeen donors' levels were 0.19 eV from measured ones on average, but the six deeper than 0.1 eV were 0.4 off and the worst 1.7."}, "notes": ["Charges from +1 to −1 were calculated, in a supercell of 64 atoms whose images lie 11.6 Å apart. There, at one mean-value k-point, away from Γ, VASP relaxed nine defect structures with PBEsol, and then, with r²SCAN, the best at each charge that the defect held. A relaxation stops, often at its first step in the second functional, once it is predicted to gain under 4 meV more in the first or 8 meV in the second, and that gain is counted. One that runs out of steps may have up to 50 meV left. The size correction (after Kumagai and Oba) uses a static permittivity of 9.3 to 10.2 by axis.", "Only the nearest neighbours are listed, so longer bonds may be left out.", "The remaining notes are on the crystal's structure and ground state.", "A real form can lie above another if it is made at high pressure or temperature. DFT can also misrank two forms, as r²SCAN puts rutile above anatase, and hcp Co above bcc.", "r²SCAN puts Cu's and Ag's filled d levels too high, so such a compound's gap is typically 0.6 to 1.1 eV too narrow, and can close."], "caution": "Some of these results are doubtful; see the notes after them.", "values": {"host_band_gap_eV": 2.32, "stable_charges": [1, -1], "further_charges_may_be_stable": true, "transition_levels": [{"charges": "+1/-1", "above_valence_band_eV": 2.12, "below_conduction_band_eV": 0.2}]}, "structure": {"cell": {"a": 7.414, "b": 6.482, "c": 6.17}, "sites": [["Cu", "4b", 0.2492, 0.17, 0], ["Zn", "2a", 0, 0.3437, 0.4924], ["Ge", "2a", 0, 0.6672, 0.9924], ["S", "2a", 0, 0.341, 0.8723], ["S", "2a", 0, 0.678, 0.3571], ["S", "4b", 0.2441, 0.8379, 0.8686]], "relaxed_in": "r²SCAN", "starting_structure": "a calculated one from the Materials Project"}, "ground_state": {"method": "r²SCAN", "program": "our DFT code", "energy_above_hull_meV_per_atom": 6, "magnetic_order": "none"}, "notes_on_the_results": {"notes": ["VASP then ran DD-RSH-CAM on three of the defect's structures and on the perfect cell, with the atoms held. Those are the states that were stable in r²SCAN or might become so, and the hybrid hasn't tested any other charge. The valence-band top is the perfect cell's highest level, moved by r²SCAN's step from its k-point to the true top, and the gap of 2.3 eV is DD-RSH-CAM's by our DFT code. DD-RSH-CAM's share of exact exchange falls from 100% at short range to 13% at long range, which is the inverse of the crystal's electronic permittivity, and is half way between at 0.4 Å. In our tests DD-RSH-CAM gives Cu₂O its measured gap, but makes those of CuCl, CuBr and CuI 0.5 to 0.8 eV too wide.", "As the Fermi level rises through the gap, the defect's charge goes from +1 to −1. (+1/−1) lies 2.12 eV above the valence-band top and 0.20 eV below the conduction-band bottom. It takes more than one electron at once, but there the charge 0 lies 0.01 eV higher, so near that a negative U isn't shown.", "Counting from the valence-band top, the study from r²SCAN's energies, in HSE06's gap of 1.8 eV, has (+1/−1) at 1.54 eV. That puts (+1/−1) 0.23 eV below HSE06's conduction-band bottom.", "At a charge of +1, it has 4 S at 2.26 to 2.29 Å, where Zn had 4 S at 2.32 to 2.36 Å. At a charge of −1, it has 4 S at 2.20 to 2.32 Å, where Zn had 4 S at 2.32 to 2.36 Å, and one S atom has moved 1.0 Å off its site.", "At a charge of −1, DD-RSH-CAM leaves a force of 1.1 eV/Å, net of any in the perfect cell, on an atom, so that state might gain up to some tenths of an eV by relaxing.", "At a charge of −1 the extra electrons spread widely from each of the search's usual starting structures that settled in PBEsol, whose conduction band lies too low. So four distorted starting structures were relaxed again at a k-point where that band lies 0.45 eV higher. The lowest structure that kept those electrons localised was relaxed in r²SCAN at the usual k-point, and kept them there too.", "The remaining notes are on the crystal's structure and ground state.", "The crystal lies 6 meV per atom above another structure of this formula, one from our own calculations in space group I-4."]}, "run_times": {"this_property": ["Our DFT code, r²SCAN DFPT permittivity and Born charges with their ground state (16 atoms, 96 k-points, 294-point k-mesh for the density and further k-points of its own for the field's response): 2.2 min on 16 vCPUs (AMD EPYC).", "Our DFT code, RPA@r²SCAN dielectric matrix at one q-point with its ground state (16 atoms, 2 k-points, 1,237 empty bands, 150 eV screening cutoff): 55 s on 16 vCPUs (AMD EPYC).", "Our DFT code, DD-RSH-CAM single point (16 atoms, 54 k-points): 3.2 min on 16 vCPUs (AMD EPYC).", "Our DFT code, DD-RSH-CAM's screened stand-in single point with band energies (16 atoms, 54 k-points, bands at 1 k-point): 2.9 min on 16 vCPUs (AMD EPYC).", "Our DFT code, r²SCAN single point (16 atoms, 36 k-points): 16 s on 4 vCPUs (AMD EPYC).", "Our DFT code, HSE06 single point with band energies (16 atoms, 54 k-points, bands at 1 k-point): 2.0 min on 16 vCPUs (AMD EPYC).", "Our DFT code, r²SCAN single point with band energies (16 atoms, 64 k-points, bands at 4 k-points): 22 s on 4 vCPUs (AMD EPYC).", "Our DFT code, r²SCAN DFPT Γ-point phonons, permittivity and Born charges with their ground state (16 atoms, 96 k-points, 294-point k-mesh for the density and further k-points of its own for the field's response): 3.4 min on 16 vCPUs (AMD EPYC).", "pydefect, finite-size charge corrections, 14 runs: 2 to 3 s each on 4 vCPUs, summing to 30 s.", "Its runs, timed or not, include those on the perfect crystal, and the semilocal search for the defect's structures."]}}